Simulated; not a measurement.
{"formula": "HoPSe4", "space_group": "P-1", "property": "orbital make-up of the electronic states", "method": {"name": "r²SCAN+rVV10, with Löwdin's projections of the states", "program": "our DFT code", "known_error": "In our tests on 61 crystals, our DFT code and VASP agreed within 0.05 eV on a centre and 1 point on a share nine times in ten, but another choice of orbitals often changes a share by 10 to 60% of itself, and typically moves a centre by 0.1 eV, or by 0.3 for an early metal's d and 0.7 for a metal's p."}, "notes": ["Our DFT code projects the states on free atoms' orbitals, made orthogonal by Löwdin's method, and our own script averages over energy, so counts and shares are approximate.", "A shell's centre is the mean energy of the middle 80% of its filled states, over all its element's atoms, and its marks are the means around their 10% and 90% points. Its count includes its share of the bonds, so a formally empty shell has one too.", "Energies are from the valence-band top, and states are counted down to −17 eV. A shell may have gaps between its marks, so its centre is a mean and needn't be a level. Weight in a distant band can pull a mark far out, and the centre too.", "The shares of the highest filled and the lowest empty state are means over any states that are degenerate with them. Those within 0.3 eV can differ, since a flatter band nearby can outweigh that state.", "The rest of the states lies in shells that aren't named, such as most elements' outer s, or in no orbital, as between the atoms. Most metals' empty p shells aren't projected on, so their neighbours' counts and shares take in part of that weight.", "The d shell of Ho is wide enough to take in part of the neighbours' states, so its weight in the filled states can be too high.", "These states are calculated without spin–orbit coupling, which would split Se 4p.", "The remaining notes are on the crystal's structure and ground state.", "Ho is calculated as trivalent, with its 4f electrons held in the core, so their moment and levels are left out. Its PAW file is pslibrary's, regenerated with an added f projector that was set by agreement with VASP.", "The gap in r²SCAN+rVV10 is typically 20 to 30% too narrow, by our tests."], "values": {"filled_shells": {"Ho 5d": {"electrons_per_atom": 1.8, "centre_eV": null, "lower_mark_eV": null, "upper_mark_eV": -0.8}, "P 3p": {"electrons_per_atom": 2.9, "centre_eV": null, "lower_mark_eV": null, "upper_mark_eV": -3.8}, "Se 4p": {"electrons_per_atom": 4.4, "centre_eV": -2.26, "lower_mark_eV": -5.4, "upper_mark_eV": -0.6}}, "shares_within_0.3_eV_of_the_valence_band_top_percent": {"Se 4p": 92, "Ho 5d": 4, "P 3p": 1, "the rest": 3}, "shares_within_0.3_eV_of_the_conduction_band_bottom_percent": {"Se 4p": 38, "Ho 5d": 31, "P 3p": 2, "the rest": 29}, "shares_of_the_highest_filled_state_percent": {"Se 4p": 93, "Ho 5d": 4, "the rest": 3}, "shares_of_the_lowest_empty_state_percent": {"Se 4p": 36, "Ho 5d": 32, "P 3p": 1, "the rest": 31}}, "structure": {"cell": {"a": 6.638, "b": 6.844, "c": 7.12, "alpha": 85.53, "beta": 87.93, "gamma": 83}, "sites": [["Ho", "2i", 0.2066, 0.2051, 0.0642], ["P", "2i", 0.3057, 0.7633, 0.7982], ["Se", "2i", 0.0837, 0.0295, 0.736], ["Se", "2i", 0.1119, 0.5263, 0.7617], ["Se", "2i", 0.3882, 0.7705, 0.0982], ["Se", "2i", 0.4263, 0.2578, 0.3846]], "relaxed_in": "r²SCAN+rVV10", "starting_structure": "a calculated one from the Open Quantum Materials Database"}, "ground_state": {"method": "r²SCAN+rVV10", "program": "our DFT code", "energy_above_hull_meV_per_atom": 0, "magnetic_order_without_4f_moments": "none"}, "notes_on_the_results": {"notes": ["Part of Ho 5d lies far down, among the s bands, which pull its lower mark down to −11.9 eV, and can pull its centre too, which comes out at −3.19 eV, so neither is given as a value.", "Part of P 3p lies far down, among the s bands, which pull its lower mark down to −12.9 eV, and can pull its centre too, which comes out at −6.62 eV, so neither is given as a value."]}, "run_times": {"this_property": ["Our DFT code, r²SCAN+rVV10 single point with density of states (12 atoms, 4×4×4 k-mesh, 576-point k-mesh for the density of states): 53 s on 16 vCPUs (Intel Xeon)."]}}